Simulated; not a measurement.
{"formula": "Nb2PdPt3", "space_group": "Pmm2", "property": "electric field gradients and quadrupole couplings", "method": {"name": "r²SCAN", "program": "our DFT code", "known_error": "These runs use's own PAW data, which differ from the ground state's."}, "notes": ["The gradients are for atoms at rest. Vzz is the tensor's principal value of largest size. A coupling is the size of eQVzz/h, for the isotope's tabulated quadrupole moment Q (Stone, IAEA, INDC(NDS)-0833, 2021). A site's number counts its element's sites in the structure's order.", "Spin–orbit coupling is left out, which can move the gradients at and beside Pt. In our tests it moved some heavy elements' by next to nothing, and Bi's in Bi₂Se₃ by over half."], "caution": "Some of these results are doubtful; see the notes after them.", "structure": {"cell": {"a": 2.812, "b": 3.962, "c": 8.486}, "sites": [["Nb", "1a", 0, 0, 0], ["Nb", "1d", 0.5, 0.5, 0.5001], ["Pd", "1a", 0, 0, 0.6671], ["Pt", "1a", 0, 0, 0.3393], ["Pt", "1d", 0.5, 0.5, 0.1646], ["Pt", "1d", 0.5, 0.5, 0.8327]], "relaxed_in": "r²SCAN", "starting_structure": "a calculated one from the Open Quantum Materials Database"}, "values": {"sites": {"Nb1": {"Vzz_1e21_V_per_m2": -3.25, "asymmetry": 0.58, "isotope": "93Nb", "quadrupole_coupling_size_MHz": 25.2, "highest_NQR_line_MHz": 4.08}, "Nb2": {"Vzz_1e21_V_per_m2": 4.27, "asymmetry": 0.5, "isotope": "93Nb", "quadrupole_coupling_size_MHz": 33.1, "highest_NQR_line_MHz": 5.4}, "Pd": {"Vzz_1e21_V_per_m2": 3.75, "asymmetry": 0.2, "isotope": "105Pd", "quadrupole_coupling_size_MHz": 59.9, "highest_NQR_line_MHz": 17.8}, "Pt1": {"Vzz_1e21_V_per_m2": 9.34, "asymmetry": 0.53, "Vzz_axis": "along b"}, "Pt2": {"Vzz_1e21_V_per_m2": 9.14, "asymmetry": 0.43, "Vzz_axis": "along b"}, "Pt3": {"Vzz_1e21_V_per_m2": 8.12, "asymmetry": 0.2, "Vzz_axis": "along b"}}}, "ground_state": {"method": "r²SCAN", "program": "our DFT code", "energy_above_hull_meV_per_atom": 11, "magnetic_order": "none"}, "notes_on_the_results": {"notes": ["By Löwdin's projections in our DFT code, Pt1's d orbitals hold 8.89 electrons, and dxy + dx²−y² − (dxz + dyz)/2 − dz² is +0.04, with z along the axis of Vzz; Pt2's d orbitals hold 8.91 electrons, and dxy + dx²−y² − (dxz + dyz)/2 − dz² is +0.04, with z along the axis of Vzz; Pt3's d orbitals hold 8.91 electrons, and dxy + dx²−y² − (dxz + dyz)/2 − dz² is +0.02, with z along the axis of Vzz. These counts move charge from anions to cations, so they compare only between sites with like neighbours, and to about 0.03 electron. A positive imbalance makes Vzz more positive, but uneven p orbitals, which aren't counted, often outweigh it.", "The gradient at Pd, Pt1, Pt2 and Pt3 is what is left of large parts that cancel. In our repeats of gradients over 0.3 × 10²¹ V/m² that passed our other checks, our DFT code's and VASP's sizes differed by over a quarter at 3 of 36 sites of Pd.", "At Nb1, Nb2 and Pd, a coarser mesh of k-points may change the gradient by up to a quarter, or by 0.04 × 10²¹ V/m² where it is small.", "We haven't compared a gradient at Pt1, Pt2 and Pt3 with measurement, so the known error doesn't cover it."]}, "run_times": {"this_property": ["Our DFT code, r²SCAN single point with electric field gradients (6 atoms, 4,116 k-points): 3.8 min on 4 vCPUs (Intel Xeon).", "Our DFT code, r²SCAN single point with electric field gradients on a coarser k-mesh as a check (6 atoms, 2,028 k-points): 43 s on 4 vCPUs (Intel Xeon).", "Our DFT code, r²SCAN single point (6 atoms, 936 k-points): 30 s on 4 vCPUs (AMD EPYC).", "Together these used 20 vCPU-minutes."]}}